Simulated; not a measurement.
{"formula": "Er4Po3S4", "space_group": "C2/m", "property": "orbital make-up of the electronic states", "method": {"name": "r²SCAN+rVV10, with Löwdin's projections of the states", "program": "our DFT code", "known_error": "In our tests on 61 crystals, our DFT code and VASP agreed within 0.05 eV on a centre and 1 point on a share nine times in ten, but another choice of orbitals often changes a share by 10 to 60% of itself, and typically moves a centre by 0.1 eV, or by 0.3 for an early metal's d and 0.7 for a metal's p."}, "notes": ["Our DFT code projects the states on free atoms' orbitals, made orthogonal by Löwdin's method, and our own script averages over energy, so counts and shares are approximate.", "A shell's centre is the mean energy of the middle 80% of its filled states, over all its element's atoms, and its marks are the means around their 10% and 90% points. Its count includes its share of the bonds, so a formally empty shell has one too.", "Energies are from the valence-band top, and states are counted down to −17 eV. A shell may have gaps between its marks, so its centre is a mean and needn't be a level. Weight in a distant band can pull a mark far out, and the centre too.", "The shares of the highest filled and the lowest empty state are means over any states that are degenerate with them. Those within 0.3 eV can differ, since a flatter band nearby can outweigh that state.", "The rest of the states lies in shells that aren't named, such as most elements' outer s, or in no orbital, as between the atoms. Most metals' empty p shells aren't projected on, so their neighbours' counts and shares take in part of that weight.", "The d shell of Er is wide enough to take in part of the neighbours' states, so its weight in the filled states can be too high.", "These states are calculated without spin–orbit coupling, which would split Po 6p.", "The remaining notes are on the crystal's structure and ground state.", "Nearly all the compounds of Po from which the hull is built are copies of like elements' compounds, so a missing competing phase is likelier than usual.", "Er is calculated as trivalent, with its 4f electrons held in the core, so their moment and levels are left out. Its PAW file is pslibrary's, regenerated with an added f projector that was set by agreement with VASP.", "Without spin–orbit coupling, the gap in r²SCAN+rVV10 of a compound of Pb, Bi or Po can be far wider than the real one, as it is in PbTe and Bi₂Te₃.", "With spin–orbit coupling a gap in r²SCAN+rVV10 is usually too narrow, so it needn't be nearer the real one than the gap without.", "The ground state's values with spin–orbit coupling are our DFT code's without it, plus the changes that VASP finds in r²SCAN, since our DFT code can't add it with our PAW files that hold 4f electrons in the core."], "caution": "The crystal's structure or ground state is in some doubt; see the notes after the results.", "structure": {"cell": {"a": 6.659, "b": 13.898, "c": 6.643, "beta": 102.54}, "sites": [["Er", "8j", 0.2357, 0.3372, 0.7423], ["Po", "2a", 0, 0, 0], ["Po", "4i", 0.3571, 0, 0.6466], ["S", "4g", 0, 0.2796, 0], ["S", "4h", 0, 0.2121, 0.5]], "relaxed_in": "r²SCAN+rVV10", "starting_structure": "a guess, made by putting other elements into another crystal's structure, with its cell estimated from like compounds, by learned potentials and a fit to DFT's volumes"}, "values": {"filled_shells": {"Er 5d": {"electrons_per_atom": 1.9, "centre_eV": null, "lower_mark_eV": null, "upper_mark_eV": -1.0}, "Po 6p": {"electrons_per_atom": 4.3, "centre_eV": -1.98, "lower_mark_eV": -3.9, "upper_mark_eV": -0.5}, "S 3p": {"electrons_per_atom": 4.7, "centre_eV": -2.9, "lower_mark_eV": -4.3, "upper_mark_eV": -1.3}}, "shares_within_0.3_eV_of_the_valence_band_top_percent": {"Po 6p": 80, "Er 5d": 10, "S 3p": 7, "the rest": 3}, "shares_within_0.3_eV_of_the_conduction_band_bottom_percent": {"Po 6p": 76, "Er 5d": 17, "S 3p": 1, "the rest": 7}, "shares_of_the_highest_filled_state_percent": {"Po 6p": 82, "Er 5d": 8, "S 3p": 7, "the rest": 3}, "shares_of_the_lowest_empty_state_percent": {"Po 6p": 71, "Er 5d": 21, "S 3p": 1, "the rest": 7}}, "ground_state": {"method": "r²SCAN+rVV10", "program": "our DFT code", "energy_above_hull_meV_per_atom": 0, "magnetic_order_without_4f_moments": "none"}, "notes_on_the_results": {"notes": ["Part of Er 5d lies far down, among the s bands, which pull its lower mark down to −12.0 eV, and can pull its centre too, which comes out at −3.73 eV, so neither is given as a value.", "The remaining notes are on the crystal's structure and ground state.", "The ground state's band edges weren't searched for again with spin–orbit coupling, so its gap with that may be too wide."]}, "run_times": {"this_property": ["Our DFT code, r²SCAN+rVV10 single point with density of states (11 atoms, 100 k-points, 900-point k-mesh for the density of states): 54 s on 16 vCPUs (Intel Xeon)."]}}